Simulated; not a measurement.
{"formula": "Ba3Mg2Cu2Sb4", "space_group": "P-3m1", "property": "phonon spectrum", "method": {"name": "harmonic phonons by finite displacements in r²SCAN+rVV10", "program": "The DFT code for the forces and phonopy 4.13 for the interpolation, with our own scripts for the force constants and sums", "known_error": "In our tests of r²SCAN on insulators without moments, the highest optical frequency at Γ, without any longitudinal shift, was typically 1.3% from the measured one (91 crystals) and the entropy at 298 K 1.2% (62), with nine in ten within about 6 and 4%, but one soft polar mode was 30% too low."}, "notes": ["The force constants are from frozen waves at 8 distinct wavevectors, on a superlattice that is at least 18 Å across.", "The LO–TO splitting is from Born charges and ε∞ found by perturbation theory with r²SCAN.", "The optical frequencies at Γ are without the shift of the longitudinal modes.", "The sums over the modes are given whether or not the crystal survives to each temperature, and leave out anharmonicity and thermal expansion.", "An instability between the calculated wavevectors could be missed, as could a weak one to a uniform strain.", "The Debye temperature is that of a Debye spectrum with the same mean frequency, and can lie far from the usual one, which rests on the sound waves.", "The dispersion's lines are in the reciprocal axes of the conventional cell, and run from Γ up to the wave that doubles the primitive cell. A point with * is interpolated, which is least sure for the lowest branches, and can make a real mode imaginary. At ζ = 0 the longitudinal modes have their shift for that direction.", "The values leave out spin–orbit coupling.", "The remaining notes are on the crystal's structure and ground state.", "With spin–orbit coupling a gap in r²SCAN+rVV10 is usually too narrow, so it needn't be nearer the real one than the gap without."], "caution": "The crystal's structure or ground state is in some doubt; see the notes after the results.", "values": {"has_imaginary_modes": false, "highest_frequency_cm-1": 278, "optical_frequencies_at_gamma_cm-1": [41, 41, 45, 45, 66, 66, 70, 70, 79, 79, 90, 90, 91, 91, 98, 100, 108, 114, 128, 142, 149, 149, 150, 150, 223, 231, 231, 248, 248, 258], "highest_longitudinal_frequency_at_gamma_cm-1": 266, "frequencies_at_zone_boundary_cm-1": {"A": [22, 22, 24, 24, 34, 35, 59, 59, 61, 61, 83, 83, 83, 87, 87, 92, 92, 97, 104, 105, 134, 136, 143, 149, 149, 150, 150, 223, 231, 231, 248, 248, 265], "L": [53, 56, 67, 67, 70, 72, 77, 77, 80, 82, 83, 85, 91, 95, 101, 103, 104, 110, 114, 124, 125, 129, 131, 137, 141, 148, 150, 202, 206, 220, 245, 258, 278], "M": [54, 60, 62, 63, 72, 74, 77, 78, 78, 83, 85, 87, 88, 95, 102, 102, 105, 108, 115, 123, 127, 128, 131, 137, 141, 148, 150, 202, 206, 220, 245, 258, 278]}, "dispersion_cm-1": {"(ζ, 0, 0)": {"ζ = 0": [0, 0, 0, 41, 41, 45, 45, 66, 66, 70, 70, 79, 79, 90, 90, 91, 98, 99, 100, 108, 114, 128, 142, 149, 150, 150, 156, 223, 231, 242, 248, 248, 258], "ζ = 1/4": [41, 45, 50, 53, 54, 61, 75, 76, 80, 81, 83, 90, 92, 94, 94, 98, 100, 103, 104, 107, 109, 114, 130, 148, 149, 150, 154, 209, 215, 224, 245, 256, 271], "ζ = 1/2": [54, 60, 62, 63, 72, 74, 77, 78, 78, 83, 85, 87, 88, 95, 102, 102, 105, 108, 115, 123, 127, 128, 131, 137, 141, 148, 150, 202, 206, 220, 245, 258, 278]}, "(ζ, ζ, 0)": {"ζ = 0": [0, 0, 0, 41, 41, 45, 45, 66, 66, 70, 70, 79, 79, 90, 90, 91, 98, 99, 100, 108, 114, 128, 142, 149, 150, 150, 156, 223, 231, 242, 248, 248, 258], "ζ = 1/3*": [67, 67, 70, 72, 72, 75, 76, 84, 84, 92, 93, 96, 96, 96, 101, 101, 108, 108, 112, 122, 122, 127, 127, 131, 131, 154, 155, 199, 199, 218, 247, 261, 261], "ζ = 1/2": [54, 60, 62, 63, 72, 74, 77, 78, 78, 83, 85, 87, 88, 95, 102, 102, 105, 108, 115, 123, 127, 128, 131, 137, 141, 148, 150, 202, 206, 220, 245, 258, 278]}, "(0, 0, ζ)": {"ζ = 0": [0, 0, 0, 41, 41, 45, 45, 66, 66, 70, 70, 79, 79, 90, 90, 91, 91, 98, 100, 114, 128, 141, 142, 149, 149, 150, 150, 223, 231, 231, 248, 248, 266], "ζ = 1/4*": [12, 12, 18, 33, 33, 51, 52, 52, 66, 66, 77, 81, 81, 89, 89, 92, 92, 97, 101, 111, 130, 139, 143, 149, 149, 150, 150, 223, 231, 231, 248, 248, 266], "ζ = 1/2": [22, 22, 24, 24, 34, 35, 59, 59, 61, 61, 83, 83, 83, 87, 87, 92, 92, 97, 104, 105, 134, 136, 143, 149, 149, 150, 150, 223, 231, 231, 248, 248, 265]}}, "density_of_states": {"bin_width_cm-1": 20, "percent_of_modes": [0, 1, 8, 17, 19, 19, 8, 10, 0, 1, 5, 3, 6, 3]}, "mean_frequency_cm-1": 122, "mean_frequency_by_element_cm-1": {"Ba": 83, "Mg": 220, "Cu": 110, "Sb": 107}, "debye_temperature_of_the_mean_frequency_K": 234, "widest_gap_cm-1": 41, "branch_groups": [{"branches": 27, "range_cm-1": [0, 157], "kinetic_energy_percent": {"Sb": 42, "Ba": 33, "Cu": 22}}, {"branches": 6, "range_cm-1": [198, 278], "kinetic_energy_percent": {"Mg": 90}}], "zero_point_energy_meV_per_atom": 22.6, "vibrational_free_energy_meV_per_atom": {"50 K": 22, "100 K": 15, "200 K": -11, "298 K": -49, "600 K": -208, "1000 K": -480}, "vibrational_entropy_J_per_K_mol_atoms": {"50 K": 6.4, "100 K": 17.2, "200 K": 32.1, "298 K": 41.5, "600 K": 58.7, "1000 K": 71.3}, "isochoric_heat_capacity_J_per_K_mol_atoms": {"50 K": 11.6, "100 K": 19.2, "200 K": 23.1, "298 K": 24.1, "600 K": 24.7, "1000 K": 24.9}, "isochoric_specific_heat_at_298_K_J_per_g_K": 0.247, "mean_on_site_force_constant_N_per_m": {"Ba": 61, "Mg": 73, "Cu": 48, "Sb": 96}, "rms_displacement_along_one_axis_at_298_K_Å": {"Ba": 0.102, "Mg": 0.109, "Cu": 0.114, "Sb": 0.094}, "rms_displacement_along_one_axis_at_0_K_Å": {"Ba": 0.04, "Mg": 0.06, "Cu": 0.051, "Sb": 0.039}, "rms_displacement_by_axis_at_298_K_Å": {"Ba": {"c": 0.102, "perpendicular to c": 0.102}, "Mg": {"c": 0.108, "perpendicular to c": 0.109}, "Cu": {"c": 0.122, "perpendicular to c": 0.11}, "Sb": {"c": 0.101, "perpendicular to c": 0.091}}}, "structure": {"cell": {"a": 4.66, "c": 17.629}, "sites": [["Ba", "1a", 0, 0, 0], ["Ba", "2c", 0, 0, 0.2658], ["Mg", "2d", "1/3", "2/3", 0.4435], ["Cu", "2d", "1/3", "2/3", 0.8667], ["Sb", "2d", "1/3", "2/3", 0.1328], ["Sb", "2d", "1/3", "2/3", 0.6082]], "relaxed_in": "r²SCAN+rVV10", "starting_structure": "a calculated one, made by putting other elements into a structure from the Materials Project or the Crystallography Open Database and relaxing it with the learned potential PET-OMat"}, "ground_state": {"method": "r²SCAN+rVV10", "program": "dft", "energy_above_hull_meV_per_atom": 8, "magnetic_order": "none"}, "notes_on_the_results": {"notes": ["The zone's boundary is listed only where a wave doubles the cell. The softest mode there has 43% of its kinetic energy on Ba, 38% on Sb and 18% on Cu, and moves the atoms mostly perpendicular to c.", "The remaining notes are on the crystal's structure and ground state.", "In r²SCAN+rVV10, a gap as narrow as this crystal's is often half the real one, or less."]}, "run_times": {"this_property": ["r²SCAN+rVV10 single point, 83 runs: from 12 s (11 atoms, 288 k-points) to 3.4 min (44 atoms, 72 k-points) on 16 vCPUs, summing to 1.8 h.", "r²SCAN DFPT permittivity and Born charges with their ground state (11 atoms, 98 k-points, 784-point k-mesh for the density and further k-points of its own for the field's response): 3.0 min on 16 vCPUs (AMD EPYC).", "phonopy, phonon spectrum and thermal properties from given force constants (11 atoms): 2 s on 4 vCPUs (AMD EPYC).", "phonopy, phonon density of states from given force constants (11 atoms): 2 s on 4 vCPUs (AMD EPYC).", "phonopy, phonon dispersion from given force constants (11 atoms): 1 s on 4 vCPUs (AMD EPYC).", "Together these used 30 vCPU-hours."]}}